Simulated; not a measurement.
{"formula": "Ni2HfAl", "space_group": "Fm-3m", "property": "relaxed structure and ground state", "method": {"name": "PBE+D3", "program": "dft", "in_general": "The crystal is relaxed with density functional theory in a plane-wave PAW code, using PBE+D3, with spin. That is PBE, a GGA functional, with the D3(BJ) correction for dispersion forces. DFT starts from a learned potential's guess (PET-MAD or PET-OMat) where that lies near the starting structure, and from the starting structure too where the guess goes far. A few collinear magnetic orders are tried wherever a moment survives, and the relaxation keeps the starting symmetry unless such an order lowers it. All this is at 0 K, for perfectly ordered crystals, without zero-point energy, spin–orbit coupling or a Hubbard U."}, "values": {"volume_Å3_per_atom": 13.72, "density_g_per_cm3": 9.77, "formation_energy_eV_per_atom": -0.643, "band_gap_eV": 0.0, "magnetic_order": "none"}, "structure": {"cell": {"a": 6.032}, "sites": [["Ni", "8c", 0.25, 0.25, 0.25], ["Hf", "4a", 0, 0, 0], ["Al", "4b", 0.5, 0.5, 0.5]], "relaxed_in": "PBE+D3", "starting_structure": "a calculated one from the Materials Project", "before_relaxation": {"space_group": "Fm-3m", "cell": {"a": 6.03}, "sites": [["Ni", "8c", 0.25, 0.25, 0.25], ["Hf", "4a", 0, 0, 0], ["Al", "4b", 0.5, 0.5, 0.5]]}}, "notes_on_the_results": {"notes": ["Relaxed Ni₂HfAl: space group Fm-3m, 4 atoms in the primitive cell, 13.72 Å³ per atom, 9.77 g/cm³", "Neighbours: Ni has 4 Al at 2.61 Å, 4 Hf at 2.61 Å and 6 Ni at 3.02 Å. Hf has 8 Ni at 2.61 Å and 6 Al at 3.02 Å. Al has 8 Ni at 2.61 Å and 6 Hf at 3.02 Å.", "Formation energy: −0.643 eV per atom, from ferromagnetic fcc Ni (space group Fm-3m), hcp Hf (space group P6_3/mmc) and fcc Al (space group Fm-3m).", "Magnetism: no moments. No lower state came from starting with parallel or opposed spins.", "Band gap (PBE+D3): none, so it is a metal. The density of states at the Fermi level, averaged over about 0.1 eV, is 0.70 per eV per atom."]}, "run_times": {"this_calculation": ["PBE+D3 single point, 15 runs: from 3 s (4 atoms, 6×6×6 k-mesh, spin-polarised) to 7 s (8 atoms, 256 k-points, spin-polarised, light settings) on 4 vCPUs (AMD EPYC), summing to 70 s.", "PBE+D3 relaxation, 2 runs (4 atoms): 4 s (9×9×9 k-mesh, 5 steps) and 8 s (16×16×16 k-mesh, 4 steps) on 4 vCPUs (AMD EPYC).", "PBE+D3 single point with band energies (4 atoms, 9×9×9 k-mesh, bands at 145 k-points): 5 s on 4 vCPUs (AMD EPYC).", "s-dftd3, D3 dispersion energies at several volumes (4 atoms): 1 s on 4 vCPUs (Intel Xeon).", "Together these used 5.9 vCPU-minutes."]}}